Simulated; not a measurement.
{"formula": "Cs2CeAg2Se4", "space_group": "C2/m", "property": "relaxed structure and formation energy", "method": {"name": "r²SCAN+rVV10", "program": "dft", "known_error": "On compounds with a large volume per atom in our tests, it missed measured formation enthalpies by 0.06 eV per atom and volumes by 1.7% on average. Its competing phases and elements may have used any of our builds. Put on one zero, their energies agreed within 0.13 meV per atom in nine of ten, but about one magnetic run in fifty ended in another state."}, "notes": ["A learned potential took the relaxation's first steps, and DFT finished it. No distortion of lower symmetry was looked for, except any that an order of spins or orbitals brings, so the crystal may be unstable against one.", "The hull is built from a list of measured and predicted phases of these elements, in the same method. Most of those were relaxed by a learned potential and then loosely by DFT, which in a few left the potential's cell as it was.", "In our tests the cohesive energies of 22 transition metals missed by 0.4 eV per atom on average, and a compound carries its elements' errors in proportion.", "A label such as Se1 counts that element's sites, in the structure's order.", "The formation energy is relative to bcc Cs, fcc Ag, fcc Ce and trigonal Se.", "Our list of phases has no other structure of this formula, so none was compared.", "r²SCAN leaves the 4f electron of trivalent Ce at the Fermi level, which can make an insulator a metal. A partly filled 4f shell has several states in r²SCAN, and a calculation can end in one that is up to 0.1 eV per atom above the lowest.", "r²SCAN+rVV10 puts Cu's and Ag's filled d levels too high, so such a compound's gap is typically 0.6 to 1.1 eV too narrow, and can close."], "caution": "Some of these results are doubtful; see the notes after them.", "structure": {"cell": {"a": 15.595, "b": 4.309, "c": 8.402, "beta": 108.58}, "sites": [["Cs", "4i", 0.1358, 0, 0.5674], ["Ag", "4i", 0.319, 0, 0.0174], ["Ce", "2a", 0, 0, 0], ["Se", "4i", 0.1903, 0, 0.1785], ["Se", "4i", 0.4871, 0, 0.2244]], "relaxed_in": "r²SCAN+rVV10", "before_relaxation": {"source": "a calculated one from the Alexandria database", "space_group": "C2/m", "cell": {"a": 15.817, "b": 4.389, "c": 8.515, "beta": 108.44}, "sites": [["Cs", "4i", 0.1367, 0, 0.571], ["Ag", "4i", 0.3209, 0, 0.0166], ["Ce", "2a", 0, 0, 0], ["Se", "4i", 0.1896, 0, 0.1753], ["Se", "4i", 0.4881, 0, 0.2215]]}}, "values": {"formation_energy_eV_per_atom": -1.274, "energy_above_hull_meV_per_atom": 0, "cohesive_energy_eV_per_atom": 3.84, "band_gap_eV": 0.43, "gap_is_direct": false, "least_direct_gap_eV": 0.46, "density_g_per_cm3": 5.82, "volume_Å3_per_atom": 29.73, "magnetic_order": "none", "dimensions_of_bonding": 3, "is_polar": false, "nearest_neighbours_Å": {"Ag–Se": 2.64, "Ce–Se": 2.87, "Cs–Se": 3.59}, "neighbours": {"Cs": "7 Se at 3.59 to 3.75 Å", "Ag": "4 Se (1 at 2.64, 2 at 2.69 and 1 at 2.76 Å) and 2 Ag at 2.99 Å [AgSe₄ tetrahedron, angles 105 to 114°]", "Ce": "6 Se (2 at 2.87 and 4 at 2.91 Å) [CeSe₆ octahedron, angles 85 to 95°]", "Se1": "3 Ag (2 at 2.69 and 1 at 2.76 Å), 1 Ce at 2.87 Å and 3 Cs (2 at 3.59 and 1 at 3.63 Å)", "Se2": "1 Ag at 2.64 Å, 2 Ce at 2.91 Å and 4 Cs (2 at 3.68 and 2 at 3.75 Å)"}, "shortest_distances_of_other_pairs_Å": {"Ag–Ce": 3.59, "Cs–Ag": 3.95}, "lowest_mixture_of_other_formulas": [{"formula": "CsCeAgSe3", "space_group": "Cmcm", "share_of_atoms": 0.444, "formation_energy_eV_per_atom": -1.46, "structure_is_by_analogy": true}, {"formula": "Cs2Ag4Se3", "space_group": "C2/m", "share_of_atoms": 0.333, "formation_energy_eV_per_atom": -0.629, "structure_is_by_analogy": true}, {"formula": "CsCeSe2", "space_group": "R-3m", "share_of_atoms": 0.148, "formation_energy_eV_per_atom": -2.023, "structure_is_by_analogy": true}, {"formula": "Cs2Se2", "space_group": "Pbam", "share_of_atoms": 0.074, "formation_energy_eV_per_atom": -1.179, "structure_is_by_analogy": true}], "energy_above_that_mixture_meV_per_atom": -29}, "notes_on_the_results": {"notes": ["With a gap as narrow as this crystal's, r²SCAN+rVV10 can put the wrong valley lowest, as it does in Ge.", "Through its 4 Se, Ag shares edges with 2 Ag and 2 Ce, and corners with 2 Ag (Ag–Se–Ag 107°) and 1 Ce. Through its 6 Se, Ce shares edges with 4 Ag and 2 Ce, and corners with 2 Ag. That count leaves out Cs.", "No moments survive from a start with parallel spins.", "The band gap is indirect, from the zone-boundary point k = (0, 0, 0.5) to the zone-boundary point k = (0.5, 0.5, 0). The least direct gap lies at Γ. Here k is in the reciprocal axes of the conventional cell.", "Its Ce comes out tetravalent, with no moment, which is doubtful in a compound without N, O, F or Cl: in our tests Ce was trivalent in all 30 such compounds that had a gap and a measured structure, though most of their formulas ask for that. So the real crystal, if it exists, may have moments on Ce, and then a narrower gap or none, whatever the method's usual error."]}, "run_times": {"relaxation_and_ground_state": ["The learned potential PET-MAD, first guess at the structure, which DFT may not use (9 atoms): 13 s on 4 vCPUs (Intel Xeon).", "r²SCAN+rVV10 single point, 2 runs (9 atoms): 22 s (36 k-points, spin-polarised) and 23 s (144 k-points) on 4 vCPUs (Intel Xeon).", "r²SCAN+rVV10 single point (9 atoms, 192 k-points): 11 s on 16 vCPUs (AMD EPYC).", "r²SCAN+rVV10 relaxation (9 atoms, 80 k-points, 5 steps): 13 s on 16 vCPUs (AMD EPYC).", "r²SCAN+rVV10 single point with band energies, 2 runs (9 atoms, 96 k-points): 8 s (bands at 31 k-points) and 15 s (bands at 138 k-points) on 16 vCPUs (AMD EPYC).", "Together these used 16 vCPU-minutes."]}}